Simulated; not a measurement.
{"formula": "Pt3Au5", "space_group": "Cmmm", "property": "electric field gradients and quadrupole couplings", "method": {"name": "r²SCAN", "program": "dft", "known_error": "These runs use's own PAW data, which differ from the ground state's."}, "notes": ["The gradients are for atoms at rest. Vzz is the tensor's principal value of largest size. A coupling is the size of eQVzz/h, for the isotope's tabulated quadrupole moment Q (Stone, IAEA, INDC(NDS)-0833, 2021). A site's number counts its element's sites in the structure's order.", "Spin–orbit coupling is left out, which can move the gradients at and beside Pt and Au. In our tests it moved some heavy elements' by next to nothing, and Bi's in Bi₂Se₃ by over half."], "caution": "Some of these results are doubtful; see the notes after them.", "structure": {"cell": {"a": 8.179, "b": 8.069, "c": 4.023}, "sites": [["Pt", "2a", 0, 0, 0], ["Pt", "4j", 0, 0.2449, 0.5], ["Au", "2b", 0.5, 0, 0], ["Au", "4e", 0.25, 0.25, 0], ["Au", "4h", 0.2498, 0, 0.5]], "relaxed_in": "r²SCAN", "starting_structure": "a guess, made by putting other elements into a known structure and scaling its cell"}, "values": {"sites": {"Pt1": {"Vzz_1e21_V_per_m2": -2.12, "asymmetry": 0.27}, "Pt2": {"Vzz_1e21_V_per_m2": -3.48, "asymmetry": 0.02}, "Au1": {"Vzz_1e21_V_per_m2": 2.28, "asymmetry": 0.11, "Vzz_axis": "along a", "isotope": "197Au", "quadrupole_coupling_size_MHz": 30.1, "highest_NQR_line_MHz": 15.1}, "Au2": {"Vzz_1e21_V_per_m2": 4.54, "asymmetry": 0.76, "Vzz_axis": "at 47° to its shortest bond (to Au)", "isotope": "197Au", "quadrupole_coupling_size_MHz": 60.0, "highest_NQR_line_MHz": 32.8}, "Au3": {"Vzz_1e21_V_per_m2": 3.92, "asymmetry": 0.75, "Vzz_axis": "along c", "isotope": "197Au", "quadrupole_coupling_size_MHz": 51.8, "highest_NQR_line_MHz": 28.2}}}, "ground_state": {"method": "r²SCAN", "program": "dft", "energy_above_hull_meV_per_atom": 53, "magnetic_order": "none"}, "notes_on_the_results": {"notes": ["At Au1, a coarser mesh of k-points changes the gradient by 9%.", "At Au2, a coarser mesh of k-points changes the gradient by 7%.", "By Löwdin's projections in the DFT code, Au1's d orbitals hold 9.73 electrons, and dxy + dx²−y² − (dxz + dyz)/2 − dz² is −0.03, with z along the axis of Vzz; Au2's d orbitals hold 9.71 electrons, and dxy + dx²−y² − (dxz + dyz)/2 − dz² is −0.01, with z along the axis of Vzz; Au3's d orbitals hold 9.72 electrons, and dxy + dx²−y² − (dxz + dyz)/2 − dz² is −0.01, with z along the axis of Vzz. These counts move charge from anions to cations, so they compare only between sites with like neighbours, and to about 0.03 electron. A positive imbalance makes Vzz more positive, but uneven p orbitals, which aren't counted, often outweigh it.", "The gradient at Pt1 and Pt2 is what is left of large parts that cancel.", "The gradient at Au1, Au2 and Au3 is less sure than the known error says. Those of linear gold(I) were 11 to 38% too small, and those of square-planar gold(III) up to 1.9 mm/s off, most of all where the measured one is near zero.", "At Pt1 and Pt2, a coarser mesh of k-points may change the gradient by up to a quarter, or by 0.04 × 10²¹ V/m² where it is small.", "We haven't compared a gradient at Pt1 and Pt2 with measurement, so the known error doesn't cover it."]}, "run_times": {"this_property": ["r²SCAN single point with electric field gradients (8 atoms, 2,940 k-points): 85 s on 4 vCPUs (Intel Xeon).", "r²SCAN single point with electric field gradients on a coarser k-mesh as a check (8 atoms, 1,440 k-points): 46 s on 4 vCPUs (Intel Xeon).", "r²SCAN single point (8 atoms, 700 k-points): 39 s on 4 vCPUs (AMD EPYC).", "Together these used 11 vCPU-minutes."]}}